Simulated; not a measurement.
{"formula": "Ta2RuPtSn2", "space_group": "I-42d", "property": "phonon spectrum", "method": {"name": "harmonic phonons by finite displacements in r²SCAN", "program": "The DFT code for the forces and phonopy 4.13 for the interpolation, with our own scripts for the force constants and sums", "known_error": "In our tests of r²SCAN on insulators without moments, the highest optical frequency at Γ, without any longitudinal shift, was typically 1.3% from the measured one (91 crystals) and the entropy at 298 K 1.2% (62), with nine in ten within about 6 and 4%, but one soft polar mode was 30% too low."}, "notes": ["The force constants are from frozen waves at 4 distinct wavevectors, on a superlattice that is at least 12 Å across.", "The LO–TO splitting is from Born charges and ε∞ found by perturbation theory with r²SCAN.", "The optical frequencies at Γ are without the shift of the longitudinal modes.", "The sums over the modes are given whether or not the crystal survives to each temperature, and leave out anharmonicity and thermal expansion.", "An instability between the calculated wavevectors could be missed, as could a weak one to a uniform strain.", "The Debye temperature is that of a Debye spectrum with the same mean frequency, and can lie far from the usual one, which rests on the sound waves.", "The dispersion's lines are in the reciprocal axes of the conventional cell, and run from Γ up to the wave that doubles the primitive cell. A point with * is interpolated, which is least sure for the lowest branches, and can make a real mode imaginary. At ζ = 0 the longitudinal modes have their shift for that direction.", "Wavevectors q are in the reciprocal axes of the conventional cell.", "The values leave out spin–orbit coupling.", "The remaining notes are on the crystal's structure and ground state.", "In an intermetallic compound, boride, carbide or silicide of a transition metal, the gap in r²SCAN can be too wide as well as too narrow."], "values": {"has_imaginary_modes": false, "highest_frequency_cm-1": 268, "optical_frequencies_at_gamma_cm-1": [100, 100, 102, 103, 105, 113, 117, 124, 124, 128, 128, 135, 135, 144, 144, 158, 158, 161, 173, 173, 194, 194, 194, 198, 201, 202, 203, 222, 222, 230, 241, 241, 242], "highest_longitudinal_frequency_at_gamma_cm-1": 268, "frequencies_at_zone_boundary_cm-1": {"q = (0, 0, 1)": [63, 63, 64, 64, 99, 99, 102, 102, 110, 110, 115, 115, 135, 135, 136, 136, 149, 149, 151, 151, 163, 163, 186, 186, 196, 196, 201, 201, 203, 203, 225, 225, 245, 245, 256, 256], "q = (1/2, 0, 1/2)": [68, 68, 73, 76, 94, 101, 106, 111, 117, 122, 123, 128, 130, 137, 138, 139, 149, 153, 156, 156, 163, 163, 173, 173, 188, 191, 195, 199, 202, 203, 225, 226, 237, 237, 242, 267], "q = (1/2, 1/2, 0)": [84, 84, 85, 85, 90, 90, 96, 96, 136, 136, 137, 137, 139, 139, 143, 143, 148, 148, 159, 159, 164, 164, 169, 169, 188, 188, 189, 189, 196, 196, 227, 227, 239, 239, 246, 246]}, "dispersion_cm-1": {"(ζ, 0, 0)": {"ζ = 0": [0, 0, 0, 100, 100, 102, 103, 105, 113, 117, 124, 125, 128, 129, 135, 137, 144, 145, 158, 161, 163, 173, 173, 193, 194, 196, 198, 201, 202, 203, 222, 228, 230, 241, 242, 268], "ζ = 1/2*": [63, 64, 86, 86, 88, 89, 104, 112, 112, 122, 128, 133, 136, 137, 138, 144, 148, 148, 154, 155, 159, 162, 172, 178, 189, 191, 193, 201, 201, 202, 227, 229, 230, 241, 244, 266], "ζ = 1": [63, 63, 64, 64, 99, 99, 102, 102, 110, 110, 115, 115, 135, 135, 136, 136, 149, 149, 151, 151, 163, 163, 186, 186, 196, 196, 201, 201, 203, 203, 225, 225, 245, 245, 256, 256]}, "(ζ, ζ, 0)": {"ζ = 0": [0, 0, 0, 100, 100, 102, 103, 105, 113, 117, 124, 125, 128, 129, 135, 137, 144, 145, 158, 161, 163, 173, 173, 193, 194, 196, 198, 201, 202, 203, 222, 228, 230, 241, 242, 268], "ζ = 1/4*": [43, 48, 85, 97, 98, 98, 101, 110, 111, 117, 124, 127, 130, 135, 138, 146, 148, 153, 158, 158, 166, 167, 169, 180, 189, 192, 193, 197, 201, 201, 226, 227, 234, 241, 242, 260], "ζ = 1/2": [84, 84, 85, 85, 90, 90, 96, 96, 136, 136, 137, 137, 139, 139, 143, 143, 148, 148, 159, 159, 164, 164, 169, 169, 188, 188, 189, 189, 196, 196, 227, 227, 239, 239, 246, 246]}, "(0, 0, ζ)": {"ζ = 0": [0, 0, 0, 100, 100, 102, 103, 105, 113, 117, 124, 124, 128, 131, 135, 135, 144, 144, 158, 158, 166, 173, 173, 193, 193, 194, 201, 202, 203, 205, 222, 222, 241, 241, 242, 261], "ζ = 1/2*": [34, 34, 62, 87, 87, 101, 102, 109, 112, 113, 113, 121, 131, 135, 136, 136, 145, 145, 160, 161, 161, 173, 181, 181, 195, 195, 200, 202, 204, 205, 223, 223, 243, 243, 249, 260], "ζ = 1": [63, 63, 64, 64, 99, 99, 102, 102, 110, 110, 115, 115, 135, 135, 136, 136, 149, 149, 151, 151, 163, 163, 186, 186, 196, 196, 201, 201, 203, 203, 225, 225, 245, 245, 256, 256]}}, "density_of_states": {"bin_width_cm-1": 20, "percent_of_modes": [0, 1, 2, 4, 10, 9, 14, 15, 11, 13, 4, 9, 7, 2]}, "mean_frequency_cm-1": 156, "mean_frequency_by_element_cm-1": {"Ta": 138, "Ru": 207, "Pt": 134, "Sn": 160}, "debye_temperature_of_the_mean_frequency_K": 300, "widest_gap_cm-1": 17, "branch_groups": [{"branches": 30, "range_cm-1": [0, 205], "kinetic_energy_percent": {"Ta": 39, "Sn": 35, "Pt": 20}}, {"branches": 6, "range_cm-1": [222, 268], "kinetic_energy_percent": {"Ru": 71, "Sn": 23}}], "zero_point_energy_meV_per_atom": 29.1, "vibrational_free_energy_meV_per_atom": {"50 K": 29, "100 K": 25, "200 K": 6, "298 K": -25, "600 K": -162, "1000 K": -403}, "vibrational_entropy_J_per_K_mol_atoms": {"50 K": 3.1, "100 K": 11.4, "200 K": 25.1, "298 K": 34.3, "600 K": 51.3, "1000 K": 63.9}, "isochoric_heat_capacity_J_per_K_mol_atoms": {"50 K": 7.2, "100 K": 16.6, "200 K": 22.3, "298 K": 23.7, "600 K": 24.6, "1000 K": 24.8}, "isochoric_specific_heat_at_298_K_J_per_g_K": 0.159, "mean_on_site_force_constant_N_per_m": {"Ta": 220, "Ru": 274, "Pt": 233, "Sn": 196}, "rms_displacement_along_one_axis_at_298_K_Å": {"Ta": 0.058, "Ru": 0.057, "Pt": 0.06, "Sn": 0.064}, "rms_displacement_along_one_axis_at_0_K_Å": {"Ta": 0.028, "Ru": 0.031, "Pt": 0.027, "Sn": 0.032}, "rms_displacement_by_axis_at_298_K_Å": {"Ta": {"c": 0.057, "perpendicular to c": 0.058}, "Ru": {"c": 0.057, "perpendicular to c": 0.058}, "Pt": {"c": 0.06, "perpendicular to c": 0.06}, "Sn": {"c": 0.064, "perpendicular to c": 0.064}}}, "structure": {"cell": {"a": 6.205, "c": 12.374}, "sites": [["Ta", "8d", 0.2424, 0.25, 0.125], ["Ru", "4a", 0, 0, 0], ["Pt", "4b", 0, 0, 0.5], ["Sn", "8d", 0.7547, 0.25, 0.125]], "relaxed_in": "r²SCAN", "starting_structure": "a calculated one from the Open Quantum Materials Database"}, "ground_state": {"method": "r²SCAN", "program": "dft", "energy_above_hull_meV_per_atom": 0, "magnetic_order": "none"}, "notes_on_the_results": {"notes": ["The zone's boundary is listed only where a wave doubles the cell. The softest mode there has 35% of its kinetic energy on Ta, 30% on Sn and 26% on Pt, and moves the atoms mostly perpendicular to c."]}, "run_times": {"this_property": ["r²SCAN single point (12 atoms, 128 k-points): 21 s on 4 vCPUs (Intel Xeon).", "r²SCAN single point, 47 runs: from 12 s (12 atoms, 128 k-points) to 45 s (24 atoms, 64 k-points) on 16 vCPUs (AMD EPYC), summing to 23 min.", "r²SCAN DFPT permittivity and Born charges with their ground state (12 atoms, 5×5×5 k-mesh, further k-points of its own for the field's response): 40 s on 16 vCPUs (AMD EPYC).", "phonopy, phonon spectrum and thermal properties from given force constants (12 atoms): 3 s on 4 vCPUs (AMD EPYC).", "phonopy, phonon density of states from given force constants (12 atoms): 2 s on 4 vCPUs (AMD EPYC).", "phonopy, phonon dispersion from given force constants (12 atoms): 2 s on 4 vCPUs (AMD EPYC).", "Together these used 6.2 vCPU-hours."]}}